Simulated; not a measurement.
{"formula": "LaNi2Au3", "space_group": "P6/mmm", "property": "electric field gradients and quadrupole couplings", "method": {"name": "r²SCAN", "program": "our DFT code", "known_error": "These runs use's own PAW data, which differ from the ground state's."}, "notes": ["The gradients are for atoms at rest. Vzz is the tensor's principal value of largest size. A coupling is the size of eQVzz/h, for the isotope's tabulated quadrupole moment Q (Stone, IAEA, INDC(NDS)-0833, 2021).", "Spin–orbit coupling is left out, which can move the gradients at and beside Au. In our tests it moved some heavy elements' by next to nothing, and Bi's in Bi₂Se₃ by over half."], "caution": "Some of these results are doubtful; see the notes after them.", "values": {"sites": {"La": {"Vzz_1e21_V_per_m2": 9.33, "asymmetry": 0.0, "isotope": "139La", "quadrupole_coupling_size_MHz": 46.5, "highest_NQR_line_MHz": 9.96}, "Ni": {"Vzz_1e21_V_per_m2": -0.93, "asymmetry": 0.0, "isotope": "61Ni", "quadrupole_coupling_size_MHz": 3.64, "highest_NQR_line_MHz": 1.82}, "Au": {"Vzz_1e21_V_per_m2": -21.5, "asymmetry": 0.97, "Vzz_axis": "at right angles to c", "isotope": "197Au", "quadrupole_coupling_size_MHz": 285, "highest_NQR_line_MHz": 163}}}, "structure": {"cell": {"a": 5.455, "c": 4.215}, "sites": [["La", "1a", 0, 0, 0], ["Ni", "2c", "1/3", "2/3", 0], ["Au", "3g", 0.5, 0, 0.5]], "relaxed_in": "r²SCAN", "starting_structure": "a calculated one from the Alexandria database"}, "ground_state": {"method": "r²SCAN", "program": "our DFT code", "energy_above_hull_meV_per_atom": 130, "magnetic_order": "none"}, "notes_on_the_results": {"notes": ["By Löwdin's projections in our DFT code, Au's d orbitals hold 9.64 electrons, and dxy + dx²−y² − (dxz + dyz)/2 − dz² is +0.02, with z along the axis of Vzz. These counts move charge from anions to cations, so they compare only between sites with like neighbours, and to about 0.03 electron. A positive imbalance makes Vzz more positive, but uneven p orbitals, which aren't counted, often outweigh it.", "The gradient at Au is less sure than the known error says. Those of linear gold(I) were 11 to 38% too small, and those of square-planar gold(III) up to 1.9 mm/s off, most of all where the measured one is near zero.", "The gradient at Ni is less sure than the known error says. In our repeats of gradients over 0.3 × 10²¹ V/m² that passed our other checks, our DFT code's and VASP's sizes differed by over a quarter at 17 of 48 sites of Ni, against 4% of the sites of most other elements.", "At La and Ni, a coarser mesh of k-points may change the gradient by up to a quarter, or by 0.04 × 10²¹ V/m² where it is small.", "Where the asymmetry is near 1, Vzz's sign and axis say little."]}, "run_times": {"this_property": ["Our DFT code, r²SCAN single point with electric field gradients (6 atoms, 4,275 k-points): 48 s on 4 vCPUs (Intel Xeon).", "Our DFT code, r²SCAN single point with electric field gradients on a coarser k-mesh as a check (6 atoms, 2,160 k-points): 33 s on 4 vCPUs (Intel Xeon).", "Our DFT code, r²SCAN single point (6 atoms, 972 k-points): 47 s on 4 vCPUs (Intel Xeon).", "Together these used 8.5 vCPU-minutes."]}}